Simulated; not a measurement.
{"formula": "Ga5Sn", "space_group": "Cmmm", "property": "orbital make-up of the electronic states", "method": {"name": "r²SCAN, with Löwdin's projections of the states", "program": "our DFT code", "known_error": "In our tests on 61 crystals, our DFT code and VASP agreed within 0.05 eV on a centre and 1 point on a share nine times in ten, but another choice of orbitals often changes a share by 10 to 60% of itself, and typically moves a centre by 0.1 eV, or by 0.3 for an early metal's d and 0.7 for a metal's p."}, "notes": ["Our DFT code projects the states on free atoms' orbitals, made orthogonal by Löwdin's method, and our own script averages over energy, so counts and shares are approximate.", "A shell's centre is the mean energy of the middle 80% of its filled states, over all its element's atoms, and its marks are the means around their 10% and 90% points. Its count includes its share of the bonds, so a formally empty shell has one too.", "Energies are from the Fermi level, and states are counted down to −17 eV. A shell may have gaps between its marks, so its centre is a mean and needn't be a level. Weight in a distant band can pull a mark far out, and the centre too.", "Densities of states are of both spins, and are converged to about 5%, except beside narrow peaks and in dips. Those at the Fermi level are averaged over about 0.1 eV, so beside a steep edge they take in its tail.", "The rest of the states lies in shells that aren't named, such as most elements' outer s, or in no orbital, as between the atoms.", "These states are calculated without spin–orbit coupling, which would split Sn 5p.", "The remaining notes are on the crystal's structure and ground state.", "r²SCAN puts grey tin, the reference for Sn, about 0.1 eV per atom too far below white tin, the metal (against the real difference in Mehl et al., arXiv:2010.07168). So a metal's formation energy can be about 0.1 eV too high for each Sn atom, as our fit to measured intermetallics also finds, with a wide scatter. That changes its energy above the hull only where elemental Sn is a competing phase."], "values": {"filled_shells": {"Ga 4s": {"electrons_per_atom": 1.3, "centre_eV": -5.19, "lower_mark_eV": -9.8, "upper_mark_eV": -1.2}, "Ga 4p": {"electrons_per_atom": 1.8, "centre_eV": -4.3, "lower_mark_eV": -9.4, "upper_mark_eV": -0.7}, "Sn 5s": {"electrons_per_atom": 1.4, "centre_eV": -6.47, "lower_mark_eV": -10.4, "upper_mark_eV": -1.7}, "Sn 5p": {"electrons_per_atom": 2.2, "centre_eV": -3.7, "lower_mark_eV": -8.5, "upper_mark_eV": -0.7}}, "states_at_the_fermi_level_per_eV_per_atom": 0.35, "mean_states_per_eV_per_atom_in_ranges_from_the_fermi_level": {"−1.5 to 0 eV": 0.4, "−0.3 to 0 eV": 0.35, "0 to 0.3 eV": 0.39, "0 to 1.5 eV": 0.4}, "shares_at_the_fermi_level_percent": {"Ga 4p": 55, "Ga 4s": 24, "Sn 5p": 15, "Sn 5s": 4, "the rest": 3}, "states_at_the_fermi_level_per_eV_per_atom_of_its_element": {"Ga 4s": 0.1, "Ga 4p": 0.23, "Sn 5s": 0.081, "Sn 5p": 0.31}}, "structure": {"cell": {"a": 4.806, "b": 12.269, "c": 4.009}, "sites": [["Ga", "2a", 0, 0, 0], ["Ga", "4i", 0, 0.3164, 0], ["Ga", "4j", 0, 0.1641, 0.5], ["Sn", "2c", 0.5, 0, 0.5]], "relaxed_in": "r²SCAN", "starting_structure": "a calculated one from the Alexandria database"}, "ground_state": {"method": "r²SCAN", "program": "our DFT code", "energy_above_hull_meV_per_atom": 171, "magnetic_order": "none"}, "notes_on_the_results": {"notes": ["Within 1.5 eV of the Fermi level the density of states, per eV and atom and averaged over about 0.1 eV, is highest (0.44) at −1.05 eV. Within 1.5 eV of the Fermi level it is lowest (0.35) at −0.20 eV."]}, "run_times": {"this_property": ["Our DFT code, r²SCAN single point with density of states (6 atoms, 576 k-points, 3,600-point k-mesh for the density of states): 16 s on 16 vCPUs (AMD EPYC)."]}}